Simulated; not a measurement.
{"reaction": "Fe(hfac)3 → Fe(hfac)2 + hfac", "what": "Loss of hfac from tris(hexafluoroacetylacetonato)iron as a radical, in the gas", "ligands": {"hfac": "hexafluoroacetylacetonato"}, "about": "Each species is calculated as one uncharged molecule in vacuum, in its lowest form found, whatever its form in a real solid, liquid or vapour. Molecules are chosen to fill series, and some have never been made.", "series": ["Loss of hfac from M(hfac)3 as a radical, in the gas", "Loss of X from FeX3 as a radical, in the gas"], "method": {"program": "The DFT code, in Gaussian basis sets, with all electrons and scalar relativity (X2C).", "structures": "Shapes, conformers and spins were searched with the learned potential OrbMol-v2. The lowest few of each spin were then relaxed in PBE0-D3(BJ), which also gave the harmonic vibrations. That used x2c-TZVPPall on C and H, and the energies' basis on other atoms.", "energies": "Single points on those structures, each with a search for lower electronic states, in x2c-TZVPPall (quadruple zeta from K on) with added diffuse functions, and with no counterpoise correction. Open shells are unrestricted, and so is a singlet where that lowers it. Each species has the spin that is lowest in ωB97M-V, which is the main method. ωB97M(2) is a double hybrid. Its second-order term can fail badly for a partly filled d shell, above all in the first row.", "thermal_terms": "An ideal gas at 1 bar, of rigid rotors with PBE0-D3(BJ)'s unscaled harmonic vibrations. The entropy of modes under about 100 cm⁻¹ is damped by Grimme's formula. Only one conformer counts, so entropies and free energies of floppy molecules are rough. All the methods share these terms, and the spin–orbit shift.", "charges_and_bond_orders": "Intrinsic charges and spin populations come from the DFT code's own form of intrinsic atomic orbitals, and bond orders are Wiberg–Mayer indices in similar orbitals.", "spin_orbit_coupling": "Only degenerate radicals' first-order lowering is counted, from their PBE0 orbitals, or for a free atom from the DFT code's built-in PBE atom."}, "check_against_measurements": "This reaction counts as unchecked, as the check had too few cases like it. On 30 measured transition metals' bond enthalpies (nearly all to F, Cl or methyl, and none of them to Zr or Hf), ωB97M-V is off by a mean of 18 kJ/mol (4.8%), and passes the marks that were set beforehand.", "check_of_the_search": "Of 139 random reactions that were searched again, with 2.5 times the effort and other random starts, 0 of 263 species and 2 of 32 saddles came out over 4 kJ/mol lower. The largest fall in a barrier was 41 kJ/mol (13%). The reaction enthalpies moved by a mean of 0.1 kJ/mol (0.04%). That leaves out 1 whose repeat hadn't ended.", "doubts": ["Some of these results are doubtful; see the notes after them."], "products_less_reactants": {"enthalpy_at_298_K_kJ_per_mol": {"ωB97M-V": 216.1, "PBE0-D3(BJ)": 215.3, "r²SCAN-D4": 246.0, "ωB97M(2)": 221.0}, "agreement": "The 4 values agree on its sign. They span 31 kJ/mol, or 14% of ωB97M-V's.", "its_parts_kJ_per_mol": {"ωB97M-V electronic energy": 229.3, "spin–orbit shift": 0.0, "PBE0-D3(BJ) zero-point energy": -12.6, "heating to 298 K": -0.5}, "PBE0-D3(BJ)_entropy_at_298_K_J_per_mol_K": 210, "ωB97M-V_Gibbs_energy_at_1_bar_kJ_per_mol": {"298 K": 153, "500 K": 108, "700 K": 62}, "D3(BJ)_dispersion's_part_of_PBE0's_value_kJ_per_mol": 22.8}, "the_broken_bond_in_PBE0-D3(BJ)": {"ligand": "hfac", "binds": "by 2 of its 2 possible donor atoms", "distances_Å": {"Fe–O": [2.014, 2.016]}, "sum_of_those_bonds'_orders": 0.61, "ligand's_intrinsic_charge_e": -0.62, "ligand's_Bader_charge_e": -0.67, "electronic_energy_to_part_the_unrelaxed_fragments_kJ_per_mol": 330, "their_relaxation_afterwards_kJ_per_mol": {"the rest": -68, "the ligand": -33}}, "repeat_with_ωB97M-V's_structures": {"reaction": {"enthalpy_at_298_K_kJ_per_mol": {"ωB97M-V": 219.6, "PBE0-D3(BJ)": 214.5, "r²SCAN-D4": 253.9, "ωB97M(2)": 227.6}, "change_from_the_first_kJ_per_mol": {"ωB97M-V electronic energy": 0.2, "zero-point energy": 2.8}}}, "ceilings_on_the_rate": {"method": "A rough ceiling, as no path was searched: the equilibrium constant, times the rate at which the two products would rejoin if every collision of hard spheres 5 Å across did so, and at most kT/h. A barrier to rejoining, a change of spin or the need to line up makes the real rate lower, perhaps by powers of ten. It's the forward rate alone, in the high-pressure limit, so a small molecule at a reactor's pressure can be far slower, and a surface far faster. The rates aren't checked against measurements, and an error of 10 kJ/mol changes one 8-fold at 300 °C. The methods share their entropies, whose error can be tenfold too, and isn't in the spread.", "200 °C": {"log10_of_the_rate_per_s": {"ωB97M-V": -3.1, "PBE0-D3(BJ)": -3.0, "r²SCAN-D4": -6.4, "ωB97M(2)": -3.6}, "spread_across_methods_in_powers_of_ten": 3.4, "in_ωB97M-V": {"set_by": "the products' parting", "ΔH_kJ_per_mol": 215, "log10_of_the_prefactor_of_exp(−ΔH/RT)_per_s": 20.7}}, "300 °C": {"log10_of_the_rate_per_s": {"ωB97M-V": 1.2, "PBE0-D3(BJ)": 1.2, "r²SCAN-D4": -1.6, "ωB97M(2)": 0.7}, "spread_across_methods_in_powers_of_ten": 2.8, "in_ωB97M-V": {"set_by": "the products' parting", "ΔH_kJ_per_mol": 214, "log10_of_the_prefactor_of_exp(−ΔH/RT)_per_s": 20.7}}, "400 °C": {"log10_of_the_rate_per_s": {"ωB97M-V": 4.1, "PBE0-D3(BJ)": 4.2, "r²SCAN-D4": 1.8, "ωB97M(2)": 3.8}, "spread_across_methods_in_powers_of_ten": 2.4, "in_ωB97M-V": {"set_by": "the products' parting", "ΔH_kJ_per_mol": 213, "log10_of_the_prefactor_of_exp(−ΔH/RT)_per_s": 20.7}}}, "species": [{"species": "Fe(hfac)3", "name": "tris(hexafluoroacetylacetonato)iron", "formula": "C15H3F18FeO6", "spin": "sextet", "⟨S²⟩_in_ωB97M-V": 8.756, "spins_tried": ["doublet", "quartet", "sextet"], "electronic_energies_of_other_low_spins_over_this_one_kJ_per_mol": {"doublet": {"ωB97M-V": 36.7, "PBE0-D3(BJ)": 66.2, "r²SCAN-D4": 10.6, "ωB97M(2)": -22.9}, "quartet": {"ωB97M-V": 66.6, "PBE0-D3(BJ)": 80.8, "r²SCAN-D4": 52.3, "ωB97M(2)": 41.8}}, "starts_relaxed": {"by the learned potential": 102, "by DFT, until clearly higher": 6}, "in_PBE0-D3(BJ)": {"bonds_to_the_centre": [{"ligand": "hfac", "count": 3, "binds": "by 2 of its 2 possible donor atoms", "distances_Å": {"Fe–O": [2.014, 2.016]}, "sum_of_those_bonds'_orders": 0.61, "ligand's_intrinsic_charge_e": -0.62}], "angles_degrees": {"O–Fe–O": [86, 90, 91, 93, 175]}, "centre's_charge_e": {"intrinsic": 1.85, "Bader": 2.0}, "centre's_intrinsic_spin_population": 4.28, "dipole_moment_D": 0.02, "highest_filled_level_eV": -8.3, "orbital_gap_eV": 3.74, "zero_point_energy_kJ_per_mol": 534.0, "entropy_at_298_K_J_per_mol_K": 977, "strongest_harmonic_infrared_bands_[cm⁻¹,km/mol]": [[1208, 1166], [1244, 1611], [1278, 1534], [1599, 492], [1694, 1503]], "atoms_Å": "Fe 0.000 0.000 0.000; F 3.294 -3.101 -1.176; C 3.762 -2.071 -0.477; F 4.709 -2.521 0.344; F 4.322 -1.208 -1.323; C 2.613 -1.385 0.279; O 1.710 -0.952 -0.475; C 2.668 -1.301 1.665; C 1.654 -0.671 2.376; C 1.748 -0.596 3.909; F 0.693 -1.200 4.453; F 2.848 -1.182 4.377; F 1.754 0.674 4.301; O 0.622 -0.132 1.914; H 3.507 -1.722 2.192; F -1.674 -4.173 1.234; C -2.497 -3.502 0.430; F -2.360 -3.977 -0.804; F -3.746 -3.734 0.829; C -2.144 -2.006 0.459; O -0.969 -1.765 0.094; C -3.105 -1.090 0.867; C -2.816 0.269 0.904; C -3.910 1.257 1.342; F -5.052 0.643 1.648; F -4.155 2.121 0.359; F -3.506 1.938 2.410; O -1.733 0.826 0.610; H -4.085 -1.435 1.152; F -0.511 1.907 -4.975; C -0.762 0.883 -4.161; F -2.079 0.695 -4.124; F -0.195 -0.205 -4.675; C -0.232 1.127 -2.738; O -0.463 0.178 -1.951; C 0.422 2.319 -2.453; C 0.906 2.572 -1.175; C 1.632 3.898 -0.897; F 0.992 4.575 0.052; F 2.871 3.652 -0.475; F 1.708 4.669 -1.980; O 0.829 1.827 -0.171; H 0.555 3.053 -3.229"}}, {"species": "Fe(hfac)2", "name": "bis(hexafluoroacetylacetonato)iron", "formula": "C10H2F12FeO4", "spin": "quintet", "⟨S²⟩_in_ωB97M-V": 6.022, "spins_tried": ["singlet", "triplet", "quintet"], "electronic_energies_of_other_low_spins_over_this_one_kJ_per_mol": {"triplet": {"ωB97M-V": 58.3, "PBE0-D3(BJ)": 75.0, "r²SCAN-D4": 47.2, "ωB97M(2)": 32.1}}, "starts_relaxed": {"by the learned potential": 46, "by DFT, until clearly higher": 10}, "in_PBE0-D3(BJ)": {"bonds_to_the_centre": [{"ligand": "hfac", "count": 2, "binds": "by 2 of its 2 possible donor atoms", "distances_Å": {"Fe–O": [1.951, 1.951]}, "sum_of_those_bonds'_orders": 0.64, "ligand's_intrinsic_charge_e": -0.71}], "angles_degrees": {"O–Fe–O": [91, 120]}, "centre's_charge_e": {"intrinsic": 1.43, "Bader": 1.54}, "centre's_intrinsic_spin_population": 3.76, "dipole_moment_D": 0.0, "highest_filled_level_eV": -7.27, "orbital_gap_eV": 4.06, "zero_point_energy_kJ_per_mol": 354.3, "entropy_at_298_K_J_per_mol_K": 727, "strongest_harmonic_infrared_bands_[cm⁻¹,km/mol]": [[1203, 847], [1242, 1006], [1281, 964], [1516, 596], [1667, 506]], "atoms_Å": "Fe 0.000 0.000 0.000; F -4.351 -1.350 -0.789; C -4.039 -1.218 0.499; F -5.096 -0.709 1.131; F -3.804 -2.430 0.998; C -2.790 -0.339 0.648; O -1.779 -0.799 0.060; C -2.872 0.838 1.386; C -1.768 1.668 1.551; C -1.916 2.955 2.375; F -1.622 4.014 1.623; F -3.151 3.115 2.849; F -1.076 2.932 3.409; O -0.610 1.496 1.094; H -3.810 1.112 1.838; F 1.438 -0.050 -4.394; C 2.339 0.401 -3.524; F 3.538 -0.041 -3.903; F 2.350 1.731 -3.586; C 1.971 -0.054 -2.104; O 0.843 0.350 -1.724; C 2.871 -0.837 -1.388; C 2.585 -1.275 -0.099; C 3.615 -2.136 0.645; F 4.706 -2.364 -0.083; F 3.078 -3.313 0.965; F 3.987 -1.529 1.770; O 1.545 -1.046 0.569; H 3.809 -1.110 -1.841"}}, {"species": "hfac", "name": "the neutral radical of the hexafluoroacetylacetonato ligand", "formula": "C5HF6O2", "smiles": "[O]C(=CC(=O)C(F)(F)F)C(F)(F)F", "spin": "doublet", "⟨S²⟩_in_ωB97M-V": 0.775}], "notes_on_the_results": {"doubts": ["The methods disagree on the spin of Fe(hfac)3: the doublet is lower in ωB97M(2). Every value is for the sextet."]}, "run_times": ["search over shapes, conformers and spins, with the learned potential OrbMol-v2, 3 runs (14 to 43 atoms): 67 to 786 s each on 4 vCPUs (AMD EPYC, Intel Xeon).", "PBE0-D3(BJ) relaxations and vibrations, in the DFT code (43 atoms): 14,332 s on 32 vCPUs (AMD EPYC).", "single points in four functionals, with PBE0's charges and bond orders, in the DFT code, 4 runs (43 atoms): 1,188 to 2,014 s each on 32 vCPUs (AMD EPYC, Intel Xeon).", "PBE0-D3(BJ) relaxations and vibrations, in the DFT code (29 atoms): 23,276 s on 16 vCPUs (AMD EPYC).", "single points in four functionals, with PBE0's charges and bond orders, in the DFT code, 3 runs (29 atoms): 945 to 1,579 s each on 16 vCPUs (AMD EPYC, Intel Xeon).", "PBE0-D3(BJ) relaxations and vibrations, in the DFT code (14 atoms): 222 s on 8 vCPUs (AMD EPYC).", "single points in four functionals, with PBE0's charges and bond orders, in the DFT code, 2 runs (14 atoms): 73 to 311 s each on 8 vCPUs (AMD EPYC, Intel Xeon).", "PBE0-D3(BJ) single points of the two unrelaxed fragments, in the DFT code (29 atoms): 129 s on 16 vCPUs (Intel Xeon).", "ωB97M-V relaxation and vibrations, in the DFT code, 2 runs (29 to 43 atoms): 1,274 to 4,285 s each on 32 vCPUs (AMD EPYC, Intel Xeon).", "ωB97M-V relaxation and vibrations, in the DFT code (14 atoms): 172 s on 16 vCPUs (AMD EPYC)."]}